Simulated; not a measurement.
{"formula": "V6O7F5", "space_group": "P1", "property": "relaxed structure and formation energy", "method": {"name": "r²SCAN+U (U = 1 eV on V)", "program": "dft", "known_error": "On oxides and halides with a U in our tests, it missed measured formation enthalpies by 0.03 eV per atom and volumes by 1% on average. Its competing phases and elements may have used any of our builds. Put on one zero, their energies agreed within 0.13 meV per atom in nine of ten, but about one magnetic run in fifty ended in another state."}, "notes": ["A learned potential took the relaxation's first steps, and DFT finished it. No distortion of lower symmetry was looked for, except any that an order of spins or orbitals brings, so the crystal may be unstable against one.", "The hull is built from a list of measured and predicted phases of these elements, in the same method. Most of those were relaxed by a learned potential and then loosely by DFT, which in a few left the potential's cell as it was.", "The energies of the metals with a U, and of O₂, F₂ and Cl₂, each have a shift that is fitted to measured formation enthalpies.", "In our tests on fluorides of Cr and Co, the method favoured the metal's higher valence by about 0.2 eV per metal atom, which bears on the energy above the hull.", "A label such as V1 counts that element's sites, in the structure's order.", "The formation energy is relative to V's fitted energy, O₂'s fitted energy and F₂'s fitted energy.", "In our tests on oxides, the gap in r²SCAN with a U missed measured ones by 0.5 eV on average, and was about as often too wide as too narrow.", "r²SCAN+U can choose the wrong magnetic order, or give one to a crystal that really has none."], "caution": "Some of these results are doubtful; see the notes after them.", "values": {"formation_energy_eV_per_atom": -2.754, "energy_above_hull_meV_per_atom": 34, "band_gap_eV": 0.46, "gap_is_direct": false, "least_direct_gap_eV": 0.7, "density_g_per_cm3": 4.38, "volume_Å3_per_atom": 10.8, "magnetic_order": "ferromagnetic", "kind_of_order_is_decided_in_this_method": true, "net_moment_μB_per_formula_unit": 11.0, "dimensions_of_bonding": 3, "is_polar": true, "nearest_neighbours_Å": {"V–O": 1.75, "V–F": 2.01}, "neighbours": {"V1 and V6": "3 O at 1.87 to 2.02 Å and 3 F at 2.01 to 2.08 Å [VO₃F₃ octahedron, angles 78 to 108°]", "V2 and V5": "4 O at 1.96 to 2.07 Å and 2 F at 2.03 to 2.07 Å [VO₄F₂ octahedron, angles 79 to 102°]", "V3": "4 O (2 at 1.91, 1 at 1.98 and 1 at 2.02 Å) and 2 F at 2.09 and 2.10 Å [VO₄F₂ octahedron, angles 80 to 104°]", "V4": "3 O (1 at 1.75, 1 at 1.80 and 1 at 1.86 Å) and 3 F (1 at 2.07 and 2 at 2.12 Å) [VO₃F₃ octahedron, uneven bonds, angles 78 to 109°]", "O1, O5 and O6": "3 V at 1.90 to 2.01 Å", "O2": "3 V (1 at 1.75 and 2 at 2.02 Å)", "O3": "3 V (1 at 1.80, 1 at 2.06 and 1 at 2.07 Å)", "O4 and O7": "3 V at 1.86 to 2.02 Å", "F1 and F3": "3 V at 2.01 to 2.12 Å", "F2": "3 V (1 at 2.01 and 2 at 2.03 Å)", "F4 and F5": "3 V at 2.04 to 2.12 Å"}, "shortest_distances_of_other_pairs_Å": {"V–V": 2.99}, "lowest_mixture_of_other_formulas": [{"formula": "VOF", "space_group": "Pmn2_1", "share_of_atoms": 0.667, "formation_energy_eV_per_atom": -2.847, "structure_is_from": "our own calculations"}, {"formula": "V2O3F", "space_group": "Imma", "share_of_atoms": 0.333, "formation_energy_eV_per_atom": -2.67, "structure_is_from": "the Materials Project"}], "energy_above_that_mixture_meV_per_atom": 34}, "structure": {"cell": {"a": 4.606, "b": 5.555, "c": 7.618, "alpha": 86, "beta": 89.38, "gamma": 89.14}, "sites": [["V", "1a", 0, 0, 0], ["V", "1a", 0.0125, 0.6447, 0.3278], ["V", "1a", 0.0542, 0.3204, 0.6691], ["V", "1a", 0.4595, 0.816, 0.6606], ["V", "1a", 0.5258, 0.1555, 0.3341], ["V", "1a", 0.5489, 0.4748, 0.9943], ["O", "1a", 0.2111, 0.3509, 0.4362], ["O", "1a", 0.2342, 0.0099, 0.7741], ["O", "1a", 0.3263, 0.848, 0.4384], ["O", "1a", 0.3289, 0.5261, 0.7664], ["O", "1a", 0.7134, 0.4455, 0.2274], ["O", "1a", 0.8268, 0.944, 0.2258], ["O", "1a", 0.8316, 0.2798, 0.8933], ["F", "1a", 0.2258, 0.6882, 0.0878], ["F", "1a", 0.321, 0.1884, 0.0985], ["F", "1a", 0.7271, 0.7806, 0.8865], ["F", "1a", 0.7241, 0.1099, 0.5721], ["F", "1a", 0.8141, 0.6227, 0.5717]], "relaxed_in": "r²SCAN+U (U = 1 eV on V)", "before_relaxation": {"source": "a calculated one from the Materials Project", "space_group": "P1", "cell": {"a": 4.699, "b": 5.656, "c": 7.757, "alpha": 86.09, "beta": 89.32, "gamma": 89.06}, "sites": [["V", "1a", 0, 0, 0], ["V", "1a", 0.0105, 0.6448, 0.3281], ["V", "1a", 0.0502, 0.3206, 0.6688], ["V", "1a", 0.4572, 0.8147, 0.6601], ["V", "1a", 0.5244, 0.1552, 0.3336], ["V", "1a", 0.5483, 0.4771, 0.9944], ["O", "1a", 0.2095, 0.3526, 0.4357], ["O", "1a", 0.2286, 0.0091, 0.7724], ["O", "1a", 0.3253, 0.8481, 0.4374], ["O", "1a", 0.33, 0.5264, 0.7659], ["O", "1a", 0.7109, 0.4466, 0.2267], ["O", "1a", 0.8252, 0.9439, 0.2269], ["O", "1a", 0.8337, 0.283, 0.8924], ["F", "1a", 0.2219, 0.689, 0.0874], ["F", "1a", 0.3223, 0.1889, 0.0968], ["F", "1a", 0.7197, 0.7855, 0.8871], ["F", "1a", 0.7208, 0.1097, 0.5716], ["F", "1a", 0.8106, 0.623, 0.572]]}}, "notes_on_the_results": {"notes": ["Through their 3 O and 3 F, V1, V4 and V6 each share edges with 2 V, and corners with 8 V (V–O/F–V 125 to 139°). Through their 4 O and 2 F, V2, V3 and V5 each share edges with 2 V, and corners with 8 V (V–O/F–V 125 to 139°).", "Another structure of this formula, one from the Materials Project in space group Pm, lies 8 meV per atom below the crystal. That structure has a formation energy of −2.762 eV per atom and 10.7 Å³ per atom, and is listed with 18 atoms in its primitive cell. On its own mesh of k-points, that structure's gap is zero in r²SCAN+U (a full calculation may find another magnetic order, and a gap that differs by about 1 eV).", "Occupations of the d shells' natural orbitals, out of 1 for each spin, with U = 1 eV on V: V1, majority 0.97, 0.93, 0.31, 0.19, 0.15 and minority 0.23, 0.16, 0.10, 0.09, 0.07; V2, majority 0.98, 0.97, 0.32, 0.19, 0.17 and minority 0.22, 0.14, 0.10, 0.06 × 2; V3, majority 0.96, 0.94, 0.31, 0.21, 0.19 and minority 0.22, 0.17, 0.12, 0.07, 0.06; V4, majority 0.98, 0.37, 0.34, 0.30, 0.27 and minority 0.27, 0.25, 0.17, 0.15, 0.10. Other sites are left out.", "The electrons with a U may settle in several states, and this is the lowest that a search found in this cell.", "The band gap is indirect, from Γ to the zone-boundary point k = (0.5, 0.5, 0.5). Both edges of the gap belong to the majority spin. The least direct gap within one spin lies at a point near k = (−0.11, 0.05, 0.36). Here k is in the reciprocal axes of the conventional cell."]}, "run_times": {"relaxation_and_ground_state": ["The learned potential PET-OMat, first guess at the structure, which DFT may not use (18 atoms): 13 s on 4 vCPUs (AMD EPYC).", "r²SCAN+U single point, 59 runs: from 9 s (18 atoms, 48 k-points, spin-polarised) to 7.2 min (72 atoms, 64 k-points, spin-polarised) on 16 vCPUs, summing to 35 min.", "r²SCAN+U single point, 2 runs (18 atoms, 24 k-points, spin-polarised, light settings): 23 to 31 s each on 4 vCPUs (Intel Xeon).", "r²SCAN+U search for the lowest filling of the orbitals, 2 runs (18 atoms, 18 k-points, spin-polarised, light settings): 58 s to 5.1 min each on 4 vCPUs (Intel Xeon).", "r²SCAN+U relaxation, 4 runs (spin-polarised): from 29 s (18 atoms, 96 k-points, 7 steps) to 5.2 min (72 atoms, 64 k-points, 6 steps) on 16 vCPUs, summing to 10 min.", "r²SCAN+U single point with band energies, 3 runs (18 atoms, 256 k-points, spin-polarised): from 43 s (bands at 30 k-points) to 2.0 min (bands at 330 k-points) on 16 vCPUs (Intel Xeon), summing to 4.2 min.", "Together these used 14 vCPU-hours."]}}